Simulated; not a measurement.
{"formula": "NaGdCoWO6", "space_group": "P2_1", "property": "infrared spectrum", "method": {"name": "r²SCAN+U (U = 2.3 eV on Co and 3 eV on W), from the harmonic vibrations at Γ and the Born charges, with those charges from Berry phases, and with the electronic permittivity in HSE06", "program": "dft", "known_error": "In our tests of r²SCAN on 200 measured infrared and Raman lines of 41 crystals, half of the frequencies were within 1.6% and nine in ten within 7%, soft ones worst, but no intensity was compared with a measurement; none of those tests was on a magnet."}, "notes": ["In our tests HSE06's electronic permittivity was 5% below the measured one in MnO, and 7 to 25% below PBEsol+U's in four oxides.", "By symmetry, the optical modes are 29A + 28B, seen in both Raman and infrared spectra.", "Only a few kinds of bond are examined in naming a mode's motion, so it may also stretch others.", "The lines are at their harmonic, transverse frequencies. Stability away from Γ wasn't calculated. Intensities are areas, averaged over directions and for a mole of the formula as it's written. A relative one has the largest as 100. Brackets give the direction of the field that is absorbed. Only the main shares of the kinetic energy are given.", "The values leave out spin–orbit coupling.", "The remaining notes are on the crystal's structure and ground state.", "In our tests on oxides, the gap in r²SCAN with a U missed measured ones by 0.5 eV on average, and was about as often too wide as too narrow.", "r²SCAN+U can choose the wrong magnetic order, or give one to a crystal that really has none."], "caution": "Some of these results are doubtful; see the notes after them.", "structure": {"cell": {"a": 5.388, "b": 5.543, "c": 7.811, "beta": 90.28}, "sites": [["Na", "2a", 0.2457, 0, 0.0008], ["Gd", "2a", 0.2637, 0.0968, 0.5004], ["Co", "2a", 0.2501, 0.5419, 0.7519], ["W", "2a", 0.2409, 0.5374, 0.2334], ["O", "2a", 0.0479, 0.2195, 0.7802], ["O", "2a", 0.074, 0.2422, 0.2137], ["O", "2a", 0.1504, 0.5061, 0.4938], ["O", "2a", 0.3313, 0.5689, 0.011], ["O", "2a", 0.4412, 0.8125, 0.312], ["O", "2a", 0.4698, 0.8403, 0.6905]], "relaxed_in": "r²SCAN+U (U = 2.3 eV on Co and 3 eV on W)", "starting_structure": "a calculated one from the Open Quantum Materials Database"}, "values": {"infrared_active_lines": 57, "strongest_line_cm-1": 357, "its_intensity_km_per_mol": 974, "total_intensity_km_per_mol": 9513, "highest_polar_longitudinal_frequency_cm-1": 886, "lines": [{"frequency_cm-1": 85, "symmetry": "A (∥ b)", "relative_intensity": 0, "raman_active": true, "kinetic_energy": "W 53%, Gd 24%", "motion": "shifts WO₆ groups"}, {"frequency_cm-1": 95, "symmetry": "B (⊥ b)", "relative_intensity": 0, "raman_active": true, "kinetic_energy": "W 57%, Gd 20%", "motion": "shifts WO₆ groups"}, {"frequency_cm-1": 111, "symmetry": "A (∥ b)", "relative_intensity": 0, "raman_active": true, "kinetic_energy": "Gd 82%"}, {"frequency_cm-1": 123, "symmetry": "A (∥ b)", "relative_intensity": 0, "raman_active": true, "kinetic_energy": "Gd 37%, W 35%"}, {"frequency_cm-1": 126, "symmetry": "B (⊥ b)", "relative_intensity": 3, "raman_active": true, "kinetic_energy": "Gd 56%, W 16%"}, {"frequency_cm-1": 130, "symmetry": "B (⊥ b)", "relative_intensity": 3, "raman_active": true, "kinetic_energy": "Gd 56%, Co 21%"}, {"frequency_cm-1": 134, "symmetry": "A (∥ b)", "relative_intensity": 5, "raman_active": true, "kinetic_energy": "Gd 38%, W 28%, O 23%"}, {"frequency_cm-1": 141, "symmetry": "A (∥ b)", "relative_intensity": 8, "raman_active": true, "kinetic_energy": "Na 35%, Co 30%, O 24%"}, {"frequency_cm-1": 145, "symmetry": "A (∥ b)", "relative_intensity": 2, "raman_active": true, "kinetic_energy": "Gd 43%, W 22%, Co 19%"}, {"frequency_cm-1": 152, "symmetry": "B (⊥ b)", "relative_intensity": 7, "raman_active": true, "kinetic_energy": "Na 29%, Gd 23%, O 19%"}, {"frequency_cm-1": 162, "symmetry": "A (∥ b)", "relative_intensity": 2, "raman_active": true, "kinetic_energy": "Na 76%"}, {"frequency_cm-1": 165, "symmetry": "B (⊥ b)", "relative_intensity": 1, "raman_active": true, "kinetic_energy": "Na 31%, Gd 30%, Co 16%"}, {"frequency_cm-1": 169, "symmetry": "B (⊥ b)", "relative_intensity": 8, "raman_active": true, "kinetic_energy": "Na 70%"}, {"frequency_cm-1": 186, "symmetry": "A (∥ b)", "relative_intensity": 1, "raman_active": true, "kinetic_energy": "Na 52%, Co 28%"}, {"frequency_cm-1": 196, "symmetry": "B (⊥ b)", "relative_intensity": 4, "raman_active": true, "kinetic_energy": "Na 31%, O 30%, Co 19%"}, {"frequency_cm-1": 201, "symmetry": "A (∥ b)", "relative_intensity": 13, "raman_active": true, "kinetic_energy": "Co 47%, Na 24%, O 18%"}, {"frequency_cm-1": 201, "symmetry": "B (⊥ b)", "relative_intensity": 1, "raman_active": true, "kinetic_energy": "O 66%, Na 18%"}, {"frequency_cm-1": 211, "symmetry": "B (⊥ b)", "relative_intensity": 17, "raman_active": true, "kinetic_energy": "O 42%, Co 33%"}, {"frequency_cm-1": 224, "symmetry": "B (⊥ b)", "relative_intensity": 11, "raman_active": true, "kinetic_energy": "Co 40%, Na 31%, O 22%"}, {"frequency_cm-1": 228, "symmetry": "A (∥ b)", "relative_intensity": 21, "raman_active": true, "kinetic_energy": "Co 52%, O 26%"}, {"frequency_cm-1": 231, "symmetry": "A (∥ b)", "relative_intensity": 0, "raman_active": true, "kinetic_energy": "Co 41%, O 41%"}, {"frequency_cm-1": 233, "symmetry": "B (⊥ b)", "relative_intensity": 14, "raman_active": true, "kinetic_energy": "Co 55%, O 28%"}, {"frequency_cm-1": 241, "symmetry": "A (∥ b)", "relative_intensity": 11, "raman_active": true, "kinetic_energy": "Na 40%, O 35%, Co 22%"}, {"frequency_cm-1": 244, "symmetry": "A (∥ b)", "relative_intensity": 0, "raman_active": true, "kinetic_energy": "O 79%", "motion": "turns WO₆ groups"}, {"frequency_cm-1": 247, "symmetry": "B (⊥ b)", "relative_intensity": 20, "raman_active": true, "kinetic_energy": "O 42%, Co 33%"}, {"frequency_cm-1": 265, "symmetry": "B (⊥ b)", "relative_intensity": 16, "raman_active": true, "kinetic_energy": "O 72%"}, {"frequency_cm-1": 270, "symmetry": "A (∥ b)", "relative_intensity": 0, "raman_active": true, "kinetic_energy": "O 82%", "motion": "bends WO₆ groups"}, {"frequency_cm-1": 285, "symmetry": "A (∥ b)", "relative_intensity": 29, "raman_active": true, "kinetic_energy": "O 86%"}, {"frequency_cm-1": 294, "symmetry": "B (⊥ b)", "relative_intensity": 46, "raman_active": true, "kinetic_energy": "O 82%", "motion": "bends WO₆ groups"}, {"frequency_cm-1": 306, "symmetry": "A (∥ b)", "relative_intensity": 1, "raman_active": true, "kinetic_energy": "O 87%", "motion": "bends WO₆ groups"}, {"frequency_cm-1": 310, "symmetry": "B (⊥ b)", "relative_intensity": 12, "raman_active": true, "kinetic_energy": "O 80%", "motion": "bends WO₆ groups"}, {"frequency_cm-1": 320, "symmetry": "A (∥ b)", "relative_intensity": 98, "raman_active": true, "kinetic_energy": "O 75%, W 15%", "motion": "bends WO₆ groups"}, {"frequency_cm-1": 323, "symmetry": "B (⊥ b)", "relative_intensity": 70, "raman_active": true, "kinetic_energy": "O 81%", "motion": "bends WO₆ groups"}, {"frequency_cm-1": 327, "symmetry": "A (∥ b)", "relative_intensity": 14, "raman_active": true, "kinetic_energy": "O 89%", "motion": "bends WO₆ groups"}, {"frequency_cm-1": 346, "symmetry": "B (⊥ b)", "relative_intensity": 26, "raman_active": true, "kinetic_energy": "O 89%", "motion": "bends WO₆ groups"}, {"frequency_cm-1": 357, "symmetry": "B (⊥ b)", "relative_intensity": 100, "raman_active": true, "kinetic_energy": "O 84%", "motion": "bends WO₆ groups"}, {"frequency_cm-1": 383, "symmetry": "A (∥ b)", "relative_intensity": 2, "raman_active": true, "kinetic_energy": "O 93%", "motion": "bends WO₆ groups"}, {"frequency_cm-1": 397, "symmetry": "B (⊥ b)", "relative_intensity": 4, "raman_active": true, "kinetic_energy": "O 89%", "motion": "bends WO₆ groups"}, {"frequency_cm-1": 403, "symmetry": "A (∥ b)", "relative_intensity": 21, "raman_active": true, "kinetic_energy": "O 94%", "motion": "bends WO₆ groups"}, {"frequency_cm-1": 425, "symmetry": "B (⊥ b)", "relative_intensity": 23, "raman_active": true, "kinetic_energy": "O 95%", "motion": "bends WO₆ groups"}, {"frequency_cm-1": 437, "symmetry": "A (∥ b)", "relative_intensity": 4, "raman_active": true, "kinetic_energy": "O 95%", "motion": "bends WO₆ groups"}, {"frequency_cm-1": 454, "symmetry": "A (∥ b)", "relative_intensity": 6, "raman_active": true, "kinetic_energy": "O 100%", "motion": "bends WO₆ groups"}, {"frequency_cm-1": 472, "symmetry": "B (⊥ b)", "relative_intensity": 15, "raman_active": true, "kinetic_energy": "O 99%", "motion": "bends WO₆ groups"}, {"frequency_cm-1": 478, "symmetry": "A (∥ b)", "relative_intensity": 0, "raman_active": true, "kinetic_energy": "O 99%", "motion": "bends WO₆ groups"}, {"frequency_cm-1": 496, "symmetry": "A (∥ b)", "relative_intensity": 0, "raman_active": true, "kinetic_energy": "O 97%", "motion": "bends WO₆ groups"}, {"frequency_cm-1": 501, "symmetry": "B (⊥ b)", "relative_intensity": 3, "raman_active": true, "kinetic_energy": "O 99%"}, {"frequency_cm-1": 530, "symmetry": "A (∥ b)", "relative_intensity": 13, "raman_active": true, "kinetic_energy": "O 100%", "motion": "stretches W–O antisymmetrically"}, {"frequency_cm-1": 544, "symmetry": "B (⊥ b)", "relative_intensity": 4, "raman_active": true, "kinetic_energy": "O 100%"}, {"frequency_cm-1": 548, "symmetry": "B (⊥ b)", "relative_intensity": 50, "raman_active": true, "kinetic_energy": "O 99%", "motion": "stretches W–O antisymmetrically"}, {"frequency_cm-1": 593, "symmetry": "B (⊥ b)", "relative_intensity": 66, "raman_active": true, "kinetic_energy": "O 98%", "motion": "stretches W–O antisymmetrically"}, {"frequency_cm-1": 596, "symmetry": "A (∥ b)", "relative_intensity": 16, "raman_active": true, "kinetic_energy": "O 95%", "motion": "stretches W–O antisymmetrically"}, {"frequency_cm-1": 651, "symmetry": "A (∥ b)", "relative_intensity": 84, "raman_active": true, "kinetic_energy": "O 96%", "motion": "stretches W–O antisymmetrically"}, {"frequency_cm-1": 661, "symmetry": "B (⊥ b)", "relative_intensity": 12, "raman_active": true, "kinetic_energy": "O 95%", "motion": "stretches W–O antisymmetrically"}, {"frequency_cm-1": 731, "symmetry": "A (∥ b)", "relative_intensity": 0, "raman_active": true, "kinetic_energy": "O 93%", "motion": "stretches W–O antisymmetrically"}, {"frequency_cm-1": 784, "symmetry": "B (⊥ b)", "relative_intensity": 55, "raman_active": true, "kinetic_energy": "O 96%", "motion": "stretches W–O antisymmetrically"}, {"frequency_cm-1": 841, "symmetry": "B (⊥ b)", "relative_intensity": 33, "raman_active": true, "kinetic_energy": "O 98%", "motion": "stretches W–O"}, {"frequency_cm-1": 852, "symmetry": "A (∥ b)", "relative_intensity": 0, "raman_active": true, "kinetic_energy": "O 99%", "motion": "stretches W–O"}]}, "ground_state": {"method": "r²SCAN+U", "program": "dft", "energy_above_hull_meV_per_atom": 0, "magnetic_order": "antiferromagnetic"}, "notes_on_the_results": {"notes": ["The second strongest line, at 320 cm⁻¹, is 98% as strong as the strongest, so a small error could make them change places.", "The Born charges, as means over directions and each element's atoms, are 1.14 for Na, 3.93 for Gd, 2.63 for Co, 6.89 for W and −2.43 for O. A line's dipole needn't follow from the mean Born charges, since their principal values run from −4.32 to −1.14 for O."]}, "run_times": {"this_property": ["r²SCAN+U finite-difference Γ-point phonons with their ground state (40 atoms, 32 k-points, spin-polarised): 79 min on 16 vCPUs (Intel Xeon).", "r²SCAN+U single point with Berry-phase polarisation, 61 runs (40 atoms, 54 k-points, spin-polarised): 44 s to 3.8 min each on 16 vCPUs, summing to 2.6 h.", "HSE06 single point (40 atoms, 12 k-points, spin-polarised): 30 min on 16 vCPUs (Intel Xeon).", "HSE06 DFPT permittivity and Born charges with their ground state (40 atoms, 12 k-points, further k-points of its own for the field's response, spin-polarised): 19 min on 32 vCPUs (Intel Xeon).", "Together these used 81 vCPU-hours."]}}